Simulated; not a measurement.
{"title": "Selective deposition: the packing of a layer of HBpin [pinacolborane] on bare Cu(111)", "series": [{"series": "Selective deposition: a layer of HBpin [pinacolborane] on each surface", "what_changes": "the surface"}, {"series": "Selective deposition: a layer of each inhibitor on bare Cu(111)", "what_changes": "the inhibitor"}], "layer": "a layer of BC₆H₁₂O₂ from HBpin, held by B–Cu and O–Cu bonds", "equation": "HBpin → BC₆H₁₂O₂* + ½ H₂", "notation": "A star marks what is bound to the surface.", "method": {"slab": "The slab was cut from the bulk crystal, with 4 atomic layers. The lowest 2 are held at the bulk's places. Its pattern was then repeated in a wider cell. For this record DFT relaxed all but the 54 held atoms of the slab's 108 (Cu₁₀₈), in a periodic cell of 13.08 by 13.08 Å at 120° (1.48 nm²) that is 25 Å high.", "dft": "Plane-wave PAW DFT, with a cutoff of 540 eV (around which the plane waves fade out), a 2×2 mesh of k-points shifted from Γ by 0.5 and 0.5 of a step, Gaussian smearing of 0.2 eV and a dipole correction. Each gas is one molecule in a box, at the same cutoff. Structures were converged on r²SCAN+rVV10's own forces, nearly always to 0.04 eV/Å, and to 0.1 unless a doubt says otherwise, by our optimiser, in which a learned potential only chooses the next point. Each energy is then a single point with a search for lower electronic states, magnetic ones included. The values in optB88-vdW, rev-vdW-DF2 and RPBE are such single points on r²SCAN+rVV10's structures, and not those methods' own minima or saddles. RPBE has no dispersion term, so can put a state that dispersion binds, as it does a large adsorbed molecule, far too high.", "form": "Its form is the product of a first reaction on the clean face: scission of its B–H bond. The hydrogen that it leaves on the face is taken to go as H₂, with no barrier calculated. The fragment may well go on to lose more, which this layer leaves out.", "search": "Molecules were added one at a time, from 501 starts in all, which the potential PET-MAD (PET-MAD-S 1.6, learned from r²SCAN without spin), with D3(BJ) added, relaxed and ranked. The molecules could change their sites, and evenly spaced starts were tried too. The best were also annealed from 450 K with a second learned potential. At each listed coverage DFT took a few steps from the best few of each search, and relaxed the lowest. A lower packing may exist."}, "known_errors": ["This method's transition states missed our check against measurements: r²SCAN+rVV10 put 18 of 19, mostly of small molecules on silicon and metals, lower against the gas than experiments do, and was off by 0.38 eV on average (76% of their mean size, or 3.7 decades in a rate at 250 °C), and rev-vdW-DF2 by 0.30 eV (59%). A second check judged r²SCAN+rVV10's mean errors by pass marks that we fixed beforehand. Its measurements are mostly of small molecules, and its desorptions mostly of weakly bound ones, near 200 K. The 55 free-energy barriers to desorption from metals were 22% off, mostly too high, which passes, but is no better than guessing one value for all (rev-vdW-DF2 was 30% off, mostly too low, and misses). Without Au and Ag r²SCAN+rVV10's error is 32%, which would miss. The 31 on bare oxides and graphite were 18% off, which passes (rev-vdW-DF2 was 29% off, and misses). The 20 prefactors of desorption were 1.5 decades off, mostly too high, which only just passes, but is no better than guessing one value for all. The 16 free-energy barriers to a first reaction on metals were 26% off, mostly too low, which misses (rev-vdW-DF2 was 26% off, mostly too low, and misses). The 14 free-energy barriers to a layer's decomposition on metals were 51% off, mostly too high, which misses, and is no better than guessing one value for all (rev-vdW-DF2 was 50% off, and misses). The worst was four times too high, in a perfect layer that left its fragments no free site, and 3 more layers gave no value. The 10 chances that a precursor reacts at a collision were 4.2 decades off, too high in 8, which misses, and is no better than guessing one value for all (rev-vdW-DF2 was 4.0 decades off, too high in 8, and misses). About half of those references are our estimates from the dose that saturates a face, whereas the calculation is for its best site. The 12 chances that H₂ or CH₄ reacts at a collision with a metal were 1.6 decades off, too high in 12, which passes (rev-vdW-DF2 was 1.0 decades off, too high in 10, and passes). The 43 full layers' densities were 27% off, which misses. On metals the outcome was right for 42 of 43 molecules that react on heating, and 18 of 27 that leave whole, which misses. Another 5 of its slowest cases hadn't ended. No rate was checked for a precursor of Mo, Ru or Hf, on a native oxide, or for any precursor on a layer.", "Of 30 random early layers that were searched again, twice as hard and from another seed, 28 (nine on conductors) were compared in r²SCAN+rVV10, as the other two had since been given another form. The full layer's count changed in 10 (36%), by one molecule in seven and by two in three, so its density is rough. At the same coverage the mean energy of adding moved by 0.05 eV on average (4% of its mean size), either way. The first molecule's moved by over 0.1 eV in five, and by 0.69 eV (32%) at most.", "Every molecule takes one form, that of the first on the clean face, and counts only if it lies about as close to the face as that. Later reactions, such as further bonds to the face or cross-links, are left out, as are the barriers to adding each molecule. The cell holds a whole number of molecules, so the density comes in steps of 0.67 per nm². A real layer has disorder and gaps that so small a cell can't show.", "Energies are electronic ones, extrapolated to no smearing, with no zero-point, thermal or entropy terms and no spin–orbit coupling. They hold for this slab and coverage, and the slab's size wasn't varied for this case.", "These are calculated steps on ideal slabs, and no forecast of whether or where a film grows, even where the methods agree. A rule that we built on such steps called 22 of 50 published cases of selective deposition rightly (44%), where always saying “no selectivity” gets 25."], "coverages": {"about": "An energy of adding is the equation's, for each molecule that was added since the row before, and is negative where that is favourable. Heights are those of each molecule's top atom above the clean face's four highest heavy atoms. The hidden share and the widest opening (a circle's diameter) are of the molecules' van der Waals spheres, seen from straight above. The spacing is the mean distance to the nearest molecule's foot. Charges are Bader's, for each molecule's largest fragment. All but the energies are r²SCAN+rVV10's.", "in_order": [{"molecules": 0, "per_nm2": 0.0, "dipole_e_Å": 0.01, "work_function_eV": 4.95}, {"molecules": 1, "per_nm2": 0.7, "energy_of_adding_eV": {"r²SCAN+rVV10": -0.49, "rev-vdW-DF2": -0.21, "optB88-vdW": -0.27, "RPBE": 0.78}, "bonds_to_the_face": {"B–Cu": {"for_each_molecule": 2.0, "mean_Å": 2.15}, "O–Cu": {"for_each_molecule": 1.0, "mean_Å": 2.21}}, "heights_Å": [5.9], "spacing_Å": 13.1, "hidden_share": 0.26, "widest_opening_Å": 7.9, "charge_e": -0.11, "dipole_e_Å": 0.72, "work_function_eV": 4.07}, {"molecules": 2, "per_nm2": 1.3, "bonds_to_the_face": {"B–Cu": {"for_each_molecule": 2.0, "mean_Å": 2.15}, "O–Cu": {"for_each_molecule": 1.0, "mean_Å": 2.2}}, "heights_Å": [6.0, 6.1], "spacing_Å": 6.7, "hidden_share": 0.51, "widest_opening_Å": 6.5, "charge_e": -0.14, "dipole_e_Å": 1.16, "work_function_eV": 3.54}, {"molecules": 3, "per_nm2": 2.0, "bonds_to_the_face": {"B–Cu": {"for_each_molecule": 2.3, "mean_Å": 2.21}, "O–Cu": {"for_each_molecule": 0.7, "mean_Å": 2.22}}, "heights_Å": [6.0, 6.0, 6.0], "spacing_Å": 5.5, "hidden_share": 0.75, "widest_opening_Å": 4.1, "charge_e": -0.17, "dipole_e_Å": 1.45, "work_function_eV": 3.18}, {"molecules": 4, "per_nm2": 2.7, "is": "the full layer", "bonds_to_the_face": {"B–Cu": {"for_each_molecule": 2.5, "mean_Å": 2.24}, "O–Cu": {"for_each_molecule": 0.2, "mean_Å": 2.2}}, "heights_Å": [5.8, 5.9, 6.0, 6.1], "spacing_Å": 5.7, "hidden_share": 0.96, "widest_opening_Å": 1.1, "charge_e": -0.2, "dipole_e_Å": 1.64, "work_function_eV": 2.94}, {"molecules": 5, "per_nm2": 3.4, "is": "one more than the full layer", "bonds_to_the_face": {"B–Cu": {"for_each_molecule": 1.6, "mean_Å": 2.17}, "O–Cu": {"for_each_molecule": 0.6, "mean_Å": 2.09}}, "heights_Å": [5.7, 5.8, 5.9, 5.9, 7.1], "spacing_Å": 4.2, "hidden_share": 0.97, "widest_opening_Å": 0.7, "charge_e": -0.19, "dipole_e_Å": 1.75, "work_function_eV": 2.81}]}, "full_layer": {"criterion": "By our own criterion the layer is full once further molecules would each gain over 0.5 eV less than the first, on average. That is the least limit that we use.", "molecules": 4, "per_nm2": 2.7, "count_by_each_method_among_the_listed_coverages": {"r²SCAN+rVV10": 4, "rev-vdW-DF2": 4, "optB88-vdW": 4, "RPBE": 3}}, "values": [{"quantity": "the energy of adding the first molecule", "eV": {"r²SCAN+rVV10": -0.49, "rev-vdW-DF2": -0.21, "optB88-vdW": -0.27, "RPBE": 0.78}, "agreement": "The slab's 3 methods with dispersion agree on the sign, and span 0.28 eV, or 57% of r²SCAN+rVV10's value. RPBE, without dispersion, has the opposite sign to r²SCAN+rVV10."}, {"quantity": "the mean energy of adding a molecule, up to the full layer", "eV": {"r²SCAN+rVV10": -0.52, "rev-vdW-DF2": -0.25, "optB88-vdW": -0.4, "RPBE": 1.15}, "agreement": "The slab's 3 methods with dispersion agree on the sign, and span 0.27 eV, or 52% of r²SCAN+rVV10's value. RPBE, without dispersion, has the opposite sign to r²SCAN+rVV10."}], "notes": ["On a 3×3 mesh of k-points, r²SCAN+rVV10 moves the first molecule's energy by -0.02 eV (4%).", "On a 3×3 mesh of k-points, r²SCAN+rVV10 moves the full layer's mean energy by -0.01 eV (2%)."], "structure": {"about": "The full layer as r²SCAN+rVV10 relaxed it, in Å, without the hydrogens on carbon. The vacuum lies along +z.", "cell_in_the_plane": [[13.08, 0.0], [-6.54, 11.33]], "molecules": ["B -3.05 7.26 13.91; O -3.60 7.70 15.10; C -2.90 7.04 16.20; C -2.85 7.97 17.39; C -3.69 5.79 16.53; C -1.50 6.73 15.59; C -0.86 5.44 16.07; C -0.54 7.90 15.66; O -1.86 6.55 14.18", "B -0.30 0.27 13.93; O -0.30 1.40 14.73; C 0.19 1.05 16.06; C 1.12 2.15 16.52; C -1.03 0.96 16.97; C 0.89 -0.33 15.82; C 0.70 -1.34 16.93; C 2.36 -0.21 15.47; O 0.20 -0.82 14.63", "B 6.28 1.24 13.95; O 6.55 0.10 14.70; C 6.98 0.50 16.04; C 5.77 0.37 16.95; C 8.10 -0.42 16.47; C 7.42 1.98 15.82; C 8.87 2.12 15.39; C 7.13 2.90 16.99; O 6.59 2.39 14.69", "B 3.12 6.07 13.92; O 2.42 5.89 15.09; C 3.35 6.03 16.21; C 2.60 6.61 17.39; C 3.86 4.63 16.54; C 4.45 6.95 15.62; C 5.86 6.70 16.11; C 4.09 8.42 15.66; O 4.41 6.54 14.21"], "atoms_of_the_face_that_they_are_bonded_to": "Cu 2.86 5.03 12.17; Cu 0.71 1.23 12.14; Cu 5.10 1.24 12.23; Cu 7.25 2.49 12.17; Cu -3.61 8.73 12.25; Cu 7.26 0.00 12.17; Cu -3.71 6.30 12.14; Cu -1.42 7.56 12.14; Cu 11.64 0.00 12.21; Cu 2.85 7.51 12.15; Cu 5.13 6.28 12.16"}, "run_times": ["search for a layer's packing with the learned potential PET-MAD and D3(BJ), 5 runs (129 to 213 atoms): 630 to 1,277 s each on 32 vCPUs (AMD EPYC).", "r²SCAN+rVV10 relaxation, with the learned potential PET-MAD choosing the steps, 4 runs (108 to 192 atoms): 148 to 371 s each on 16 vCPUs (AMD EPYC, Intel Xeon).", "r²SCAN+rVV10 single point, with a search for lower electronic states, 7 runs (108 to 213 atoms): 820 to 2,838 s each on 16 vCPUs (AMD EPYC, Intel Xeon).", "anneals by molecular dynamics, and relaxations with a learned potential, and not DFT, 5 runs (129 to 213 atoms): 136 to 191 s each on one shared H100.", "r²SCAN+rVV10 start of a relaxation, with the learned potential PET-MAD choosing the steps, 25 runs (129 to 213 atoms): 146 to 1,975 s each on 16 vCPUs (AMD EPYC, Intel Xeon).", "r²SCAN+rVV10 single point, with a search for lower electronic states, 4 runs (108 to 192 atoms): 338 to 1,665 s each on 32 vCPUs (AMD EPYC, Intel Xeon).", "r²SCAN+rVV10 relaxation of a molecule in the DFT code, with the learned potential PET-MAD choosing the steps, 2 runs (2 to 22 atoms): 11 to 31 s each on 8 vCPUs (AMD EPYC).", "r²SCAN+rVV10 single point of a molecule in the DFT code, with a search for lower electronic states, 2 runs (2 to 22 atoms): 20 to 42 s each on 8 vCPUs (AMD EPYC).", "search for a layer's weakest molecule with the learned potential PET-MAD and D3(BJ) (192 atoms): 100 s on 16 vCPUs (Intel Xeon).", "rev-vdW-DF2 single point, with a search for lower electronic states, 7 runs (108 to 213 atoms): 419 to 2,000 s each on 16 vCPUs (AMD EPYC, Intel Xeon).", "optB88-vdW single point, with a search for lower electronic states, 7 runs (108 to 213 atoms): 622 to 1,215 s each on 16 vCPUs (AMD EPYC, Intel Xeon).", "RPBE single point, with a search for lower electronic states, 7 runs (108 to 213 atoms): 511 to 1,547 s each on 16 vCPUs (AMD EPYC, Intel Xeon).", "rev-vdW-DF2 single point of a molecule in the DFT code, with a search for lower electronic states, 2 runs (2 to 22 atoms): 18 to 40 s each on 8 vCPUs (AMD EPYC, Intel Xeon).", "optB88-vdW single point of a molecule in the DFT code, with a search for lower electronic states, 2 runs (2 to 22 atoms): 16 to 40 s each on 8 vCPUs (AMD EPYC, Intel Xeon).", "RPBE single point of a molecule in the DFT code, with a search for lower electronic states, 2 runs (2 to 22 atoms): 9 to 15 s each on 8 vCPUs (AMD EPYC)."]}